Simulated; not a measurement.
{"formula": "Sr4MnF10", "space_group": "I4/m", "property": "effective masses", "method": {"name": "r²SCAN+U without spin–orbit coupling or phonons, as the bare bands' conductivity masses, averaged over each edge's carriers at 300 K", "program": "The DFT code and BoltzTraP2 26.3.1"}, "notes": ["A carrier's mass is the harmonic mean over directions.", "The distance to the next band is the least at one k-point, among the states within 0.1 eV of the edge.", "A density-of-states mass is that of one band with both spins which would hold as many carriers.", "The moments are held in their order, which a real crystal may have lost at 300 K. Another order, even of nearly the same energy, can halve or double a heavy mass.", "These masses can depend strongly on the U, and with the same U two codes differed by a quarter in one of our tests. Real carriers in such a crystal may hop as small polarons, which are left out.", "Coordinates of k are in the reciprocal axes of the conventional cell.", "The remaining notes are on the crystal's structure and ground state.", "In our tests on five chlorides and bromides, the gap in r²SCAN with a U was up to 1.5 eV too narrow. We have tested no fluoride, whose gap may be several eV too narrow.", "r²SCAN+U can choose the wrong magnetic order, or give one to a crystal that really has none."], "caution": "Some of these results are doubtful; see the notes after them.", "values": {"electron_mass_mₑ": 0.56, "electron_masses_by_direction_mₑ": {"in the ab plane": 0.56, "along c": 0.55}, "electron_density_of_states_mass_mₑ": 0.35, "effective_density_of_conduction_states_at_300_K_per_cm3": 5.2e+18, "conduction_bottom_at": "Γ", "distance_to_the_next_conduction_band_of_its_spin_eV": 1.9, "distance_to_the_conduction_bottom_of_the_other_spin_eV": 0.42, "hole_mass_mₑ": 16, "hole_masses_by_direction_mₑ": {"in the ab plane": 26, "along c": 8.7}, "hole_density_of_states_mass_mₑ": 12, "effective_density_of_valence_states_at_300_K_per_cm3": 1.1e+21, "valence_top_at": "zone-boundary point k = (1, 0, 0)", "distance_to_the_next_valence_band_of_its_spin_eV": 0.0, "distance_to_the_valence_top_of_the_other_spin_eV": 1.49}, "structure": {"cell": {"a": 8.957, "c": 5.677}, "sites": [["Sr", "8h", 0.2035, 0.3988, 0], ["Mn", "2a", 0, 0, 0], ["F", "4d", 0, 0.5, 0.25], ["F", "16i", 0.0956, 0.1896, 0.2362]], "relaxed_in": "r²SCAN+U (U = 1.7 eV on Mn)", "starting_structure": "a calculated one from the Alexandria database"}, "ground_state": {"method": "r²SCAN+U", "program": "dft", "energy_above_hull_meV_per_atom": 35, "magnetic_order": "ferromagnetic", "kind_of_order_is_decided_in_this_method": false}, "notes_on_the_results": {"notes": ["Two bands of one spin meet at the valence top.", "The remaining notes are on the crystal's structure and ground state.", "The magnetic order is undecided, since the lowest states are too close to rank with confidence.", "The gap depends on the order: in r²SCAN+U and on the same k-points, another state, with opposed spins and no net moment, has a gap that is 0.24 eV wider."], "on_the_method": {"known_error": "We have no test on magnets or on bands as narrow as its holes', whose masses depend strongly on the functional and the U, and whose real carriers often hop as small polarons."}}, "run_times": {"this_property": ["r²SCAN+U single point with band energies, 5 runs (15 atoms, 256 k-points, spin-polarised): from 13 s (bands at 42 k-points) to 51 s (bands at 320 k-points) on 16 vCPUs (AMD EPYC), summing to 2.3 min.", "BoltzTraP2, band interpolation and Boltzmann transport (15 atoms, 5 bands, 275 irreducible k-points): 5 s on 4 vCPUs (Intel Xeon).", "Together these used 37 vCPU-minutes."]}}